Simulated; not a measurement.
{"formula": "AgCuAl2S4", "space_group": "I-42m", "property": "lattice thermal conductivity", "of": {"temperature_K": 600}, "method": {"name": "the phonons' Boltzmann equation with three-phonon, four-phonon and isotope scattering, and wave-like tunnelling between branches, on forces from r²SCAN", "program": "The DFT code, phono3py 4.13 and FourPhonon 1.3, with our own scripts for the force constants", "known_error": "In our test of r²SCAN near 300 K on 7 crystals with such strongly damped phonons, it was typically a factor of 1.4 from the measured value, and mostly too low."}, "notes": ["Ag and Cu are ordered here on sites with like surroundings, over which a real sample may mix them at random. The conductivity is the ordered model's. Scattering by disorder is left out, so the disordered alloy's may be several times lower, above all where it mixes unlike masses.", "The conductivity is a mean over directions, for the perfect lattice as it is at 0 K, whether or not that survives to this temperature.", "The force constants were fitted to the forces in 140 randomly displaced supercells, with Born charges found by perturbation theory with r²SCAN.", "The strongest bonds set the cubic forces' share, which says little of a loosely held atom.", "The carriers' medians are weighted by the heat that each mode carries, and that of the free path needn't be the product of the other two. These medians follow whichever modes still carry the heat, so more scattering can raise them.", "The carriers' speed along a direction is only its part that way, and the figures that name no direction are of the mean.", "Branches are counted from the lowest at each wavevector.", "The phonons' mesh has 1,210 wavevectors, and a listed mode's share of the heat is that of all its equivalent wavevectors together. The modes nearest Γ also stand for the longer waves that the mesh misses, so their shares, and those of the lowest frequencies, depend on the mesh. The four-phonon rates are sampled at random, so the lifetime and share of a mode that is scattered mostly that way can be far off.", "Tunnelling between branches is in the conductivity, and is left out of the shares of the heat and of the medians.", "The grains' walls are taken to scatter every phonon. The values by axis within one grain have the bulk crystal's tunnelling.", "Wavevectors q are in the reciprocal axes of the conventional cell.", "The remaining notes are on the crystal's structure and ground state.", "r²SCAN puts Cu's and Ag's filled d levels too high, so such a compound's gap is typically 0.6 to 1.1 eV too narrow, and can close."], "caution": "Some of these results are doubtful; see the notes after them.", "structure": {"cell": {"a": 5.307, "c": 11.192}, "sites": [["Ag", "2a", 0, 0, 0], ["Cu", "2b", 0, 0, 0.5], ["Al", "4d", 0, 0.5, 0.25], ["S", "8i", 0.2329, 0.2329, 0.3651]], "relaxed_in": "r²SCAN", "starting_structure": "a calculated one from the Alexandria database"}, "values": {"conductivity_W_per_m_K": 1.6, "conductivity_by_axis_W_per_m_K": {"a": 2.0, "b": 2.0, "c": 0.9}, "isotopically_pure_conductivity_W_per_m_K": 1.6, "conductivity_in_100_nm_grains_W_per_m_K": 1.3, "conductivity_by_axis_within_one_100_nm_grain_W_per_m_K": {"a": 1.7, "b": 1.7, "c": 0.63}, "frequency_below_which_heat_is_carried_in_100_nm_grains_cm-1": {"50%": 116, "90%": 245}, "percent_of_heat_by_the_lowest_three_branches_in_100_nm_grains": 35, "lattice_thermal_diffusivity_mm2_per_s": 0.79, "isochoric_heat_capacity_MJ_per_m3_K": 2.03, "heat_carriers": {"median_free_path_nm": 6.4, "median_speed_km_per_s": 2.7, "median_lifetime_ps": 2.2, "percent_of_heat_capacity_that_carries_half_the_heat": 1.5}, "heat_carriers_along_the_best_direction": {"median_speed_km_per_s": 2.3, "median_lifetime_ps": 1.6, "percent_of_heat_capacity_that_carries_half_the_heat": 1.6}, "heat_carriers_along_the_worst_direction": {"median_speed_km_per_s": 1.7, "median_lifetime_ps": 15, "percent_of_heat_capacity_that_carries_half_the_heat": 0.07}, "frequency_below_which_heat_is_carried_cm-1": {"50%": 104, "90%": 214}, "percent_of_heat_by_frequency_cm-1": {"0 to 50": 44, "50 to 100": 4, "100 to 150": 34, "150 to 200": 5, "200 to 250": 5, "250 to 300": 1, "300 to 350": 1, "350 to 400": 0, "400 to 450": 4, "over 450": 2}, "percent_of_heat_by_branch": {"1": 22, "2": 15, "3": 9, "4": 1, "5": 0, "6": 1, "7 to 24": 52}, "modes_that_carry_the_most_heat": [{"branch": 1, "at": "q = (1/11, 0, 0)", "equivalent_wavevectors": 4, "frequency_cm-1": 16, "speed_km_per_s": 2.7, "lifetime_ps": 61, "percent_of_heat": 4.9}, {"branch": 1, "at": "q = (1/11, 0, 1/5)", "equivalent_wavevectors": 8, "frequency_cm-1": 18, "speed_km_per_s": 2.1, "lifetime_ps": 44, "percent_of_heat": 3.8}, {"branch": 2, "at": "q = (1/11, 0, 0)", "equivalent_wavevectors": 4, "frequency_cm-1": 18, "speed_km_per_s": 3.0, "lifetime_ps": 28, "percent_of_heat": 2.8}, {"branch": 1, "at": "q = (1/11, 1/11, 1/5)", "equivalent_wavevectors": 8, "frequency_cm-1": 22, "speed_km_per_s": 2.0, "lifetime_ps": 38, "percent_of_heat": 2.8}, {"branch": 1, "at": "q = (1/11, 1/11, 0)", "equivalent_wavevectors": 4, "frequency_cm-1": 16, "speed_km_per_s": 2.0, "lifetime_ps": 70, "percent_of_heat": 2.7}, {"branch": 3, "at": "q = (1/11, 0, 0)", "equivalent_wavevectors": 4, "frequency_cm-1": 29, "speed_km_per_s": 4.7, "lifetime_ps": 10, "percent_of_heat": 2.6}, {"branch": 3, "at": "q = (0, 0, 1/5)", "equivalent_wavevectors": 2, "frequency_cm-1": 31, "speed_km_per_s": 5.0, "lifetime_ps": 15, "percent_of_heat": 2.3}, {"branch": 2, "at": "q = (0, 0, 1/5)", "equivalent_wavevectors": 2, "frequency_cm-1": 16, "speed_km_per_s": 2.6, "lifetime_ps": 46, "percent_of_heat": 1.9}], "heat_capacity_weighted_anharmonic_linewidth_percent_of_frequency": 7.4, "cubic_forces_at_classical_thermal_displacements_percent_of_harmonic": 29, "four_phonon_percent_of_heat_carrying_phonons_scattering": 30, "tunnelling_percent_of_conductivity": 14}, "ground_state": {"method": "r²SCAN", "program": "dft", "energy_above_hull_meV_per_atom": 39, "magnetic_order": "none"}, "notes_on_the_results": {"notes": ["The conductivity would be 43% higher without four-phonon scattering, and 1% lower in the relaxation-time approximation.", "Our own correction for the longest sound waves, which phono3py's mesh samples poorly, gives 10% of the conductivity.", "Tunnelling isn't calculated again for the mean values without four-phonon scattering, with one isotope of each element and in grains, but is held at 0.23 W/(m K).", "By the fitted force constants, the lowest optical mode at Γ is 71 cm⁻¹, moving the atoms mostly perpendicular to c, with 59% of its kinetic energy on Ag, 20% on S and 15% on Al; and the lowest mode of the waves that double the cell, at q = (1/2, 1/2, 0), is 44 cm⁻¹, moving the atoms mostly perpendicular to c, with 73% of its kinetic energy on Ag, 14% on Cu and 13% on S.", "At 600 K its phonons are strongly damped. Heat then also shifts their frequencies, which is left out, and can change the value by a third or more.", "A separate calculation of its harmonic spectrum, by frozen waves, found no imaginary mode at its own wavevectors."]}, "run_times": {"this_property": ["Drawing of randomly displaced supercells: 1 s on 4 vCPUs (AMD EPYC).", "r²SCAN single point, 70 runs: from 7 s (40 atoms, 9 k-points) to 41 s (24 atoms, 32 k-points) on 16 vCPUs, summing to 15 min.", "r²SCAN single point, 74 runs: from 12 s (24 atoms, 9 k-points) to 26 s (32 atoms, 12 k-points) on 4 vCPUs (AMD EPYC), summing to 22 min.", "r²SCAN DFPT permittivity and Born charges with their ground state (8 atoms, 5×5×5 k-mesh, further k-points of its own for the field's response): 16 s on 16 vCPUs (AMD EPYC).", "phono3py and FourPhonon, phonon Boltzmann transport with three-phonon scattering and randomly sampled four-phonon processes, after a fit of force constants to given forces (8 atoms, 1,210 three-phonon q-points): 2.9 min on 16 vCPUs (AMD EPYC).", "Together these used 6.4 vCPU-hours."]}}